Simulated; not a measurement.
{"molecule": "W(CO)2(PH3)", "what": "How dicarbonyl(phosphine)tungsten ionises, takes up an electron and breaks into ions, in the gas", "formula": "C2H3O2PW", "ligands": {"CO": "carbonyl", "PH3": "phosphine"}, "about": "Each species is calculated as one molecule in vacuum, in its lowest form found. Molecules are chosen to fill series, and some have never been made.", "series": ["The ions of M(CO)2(PH3), in the gas", "The ions of W(CO)2L (L neutral), in the gas", "The ions of W(CO)ₙ(PH3), in the gas", "Ions by the loss of CO from M(CO)2(PH3), in the gas", "Ions by the loss of CO from W(CO)2L (L neutral), in the gas", "Ions by the loss of CO from W(CO)ₙ(PH3), in the gas", "Ions by the loss of PH3 from M(CO)2(PH3), in the gas", "Ions by the loss of L from W(CO)2L (L neutral), in the gas", "Ions by the loss of PH3 from W(CO)ₙ(PH3), in the gas"], "method": {"program": "PySCF 2.15.1, with density fitting. Our own code converges most of its orbitals, by direct minimisation, moves the atoms, and does some of its sums in a faster order.", "structures": "Relaxed in ωB97X-D3(BJ) and def2-TZVP (def2-SVP on C and H past 12 atoms), with core potentials beyond Kr, and with diffuse s and p functions for an anion. Differences of its forces gave the harmonic vibrations. Hirshfeld's charges and spins rest on spherical, spin-restricted Hartree–Fock atoms in their ground configurations, with fractional fillings.", "search": "A neutral's shapes, conformers and spins were searched with the learned potential OrbMol-v2, and then with DFT. Each ion was relaxed in its likely spins, first in def2-SVP, from the neutral's structure, from forms that the potential proposed and, with up to 8 atoms, from stretched and bent ones. It's the lowest form that any start reached, even if its bonds changed. Other isomers weren't searched for, and may lie lower.", "energies": "Differences of single points on those structures, with all electrons and scalar relativity (X2C), in x2c-TZVPPall with diffuse s, p and d functions (on H, x2c-TZVPall with a diffuse s). Each electronic state is the lowest found in ωB97X-D3(BJ), and the other methods start from it. Open shells are unrestricted, and so is a singlet where that was found to lower it. The main method is ωB97M-V, whose VV10 term is added after convergence, and B2GP-PLYP is a double hybrid. Each species has the spin that is lowest in ωB97M-V, unless all three other functionals put another lower. PBE0, and r²SCAN more so, tend to spread a hole or an extra electron too widely, which makes such ions too stable. An anion counts only if it holds its electron, in ωB97M-V and at its own structure, since the energy of one that doesn't depends on the basis.", "CCSD(T)": "On BHandHLYP's determinant of the same state, in x2c-QZVPPall with diffuse s to f functions (on H, x2c-TZVPPall with diffuse s and p). The empty orbitals are cut to the natural ones with fillings over about 10⁻⁴, and MP2 adds the rest. The valence is correlated, with the outer core of groups 1 to 12 and the filled d shell of groups 13 and 14. It isn't extrapolated to a complete basis.", "shared_terms": "Every method's value includes the same spin–orbit shift, from two-component X2C with Boettger's screening, in a split-valence basis, with 30% exact and 70% non-collinear Slater exchange, whose spin part is scaled where a transition metal's spin would otherwise change. In tests that scaling itself lowered a state by up to 0.14 eV (2% of an ionisation energy), and which states had it isn't recorded. The shift can also miss much of a degenerate level's lowering, which matters most in small radicals of heavy metals. Adiabatic values and thresholds are for 0 K, with the same unscaled zero-point energies. Vertical ones have none. An affinity is positive where the anion lies below the neutral.", "neutrals_whose_search_was_refined_in_PBE0-D3(BJ)_in_dft": ["CO", "W(CO)2", "PH3"]}, "checks_against_measurements": ["On 24 measured vertical ionisation energies of transition metals' compounds (d⁰ and d¹⁰ halides and oxides, metallocenes and two carbonyls), ωB97M-V is off by a mean of 0.22 eV (2.3%), which passes the limit of 5% that was set beforehand, as do its trends. It had no case like this one, so this counts as unchecked.", "On 23 measured adiabatic ionisation energies of transition metals' compounds (small oxides, carbonyls, Cp compounds and three monofluorides), ωB97M-V is off by a mean of 0.22 eV (2.9%), which passes the limit of 5% that was set beforehand, as do its trends. It had no case like this one, so this counts as unchecked.", "On 36 measured adiabatic electron affinities of transition metals' compounds (mostly oxides and carbonyls, with only two halides), ωB97M-V is off by a mean of 0.20 eV (9.8%), which passes the limit of 12% that was set beforehand, as do its trends. It had no case like this one, so this counts as unchecked.", "On 14 measured vertical detachment energies (two thirds of them of metal halides' closed-shell anions), ωB97M-V is off by a mean of 0.13 eV (2.7%), but that is too few to judge. It gave no value for 1 more. Its mean signed error is -2.0%, and its largest is 0.22 eV. Its differences between related molecules are 17% off, and 5 of the 5 that are clearly not zero have the right sign. The other methods' mean errors are PBE0-D3(BJ) 11.1% on 14, r²SCAN-D4 15.0% on 14, B2GP-PLYP-D3(BJ) 5.4% on 14, CCSD(T) 1.2% on 14.", "On 16 measured thresholds of dissociative ionisation (of halomethanes, three hydrides and three carbonyls), ωB97M-V is off by a mean of 0.25 eV (2.1%), which passes the limit of 3% that was set beforehand, as do its trends. It had no case like this one, so this counts as unchecked.", "Vertical affinities and the other thresholds have no check of their own."], "check_of_the_search": "120 of these molecules, of up to 25 atoms, were drawn at random and calculated again from other starts, with twice the search. Of 63 main-group ones, 59 kept their ionisation energies and adiabatic affinity within 0.05 eV (about 0.5% of an ionisation energy), and in 1 a value changed by over 0.2 eV or only one search found the ion. Of 57 with a transition metal, 54 kept their ionisation energies and adiabatic affinity within 0.05 eV (about 0.5% of an ionisation energy), and in none a value changed by over 0.2 eV or only one search found the ion.", "check_in_a_second_code": "Psi4 1.11 repeated ωB97M-V's single points for 56 small molecules drawn at random, from its own first guess and with no search for the electronic state. Of 99 adiabatic ionisation energies and affinities, 88 agree within 0.02 eV (about 0.2% of an ionisation energy, or 1% of an affinity), and 9 differ by over 0.1 eV. In 8 of those Psi4's total energies are the higher, as they would be if it stopped in a higher state. The median difference is 0.3 meV. ", "doubts": ["Some of these results are doubtful; see the notes after them."], "ionisation": {"vertical_ionisation_energy": {"eV": {"ωB97M-V": 7.12, "PBE0-D3(BJ)": 7.28, "r²SCAN-D4": 7.29, "B2GP-PLYP-D3(BJ)": 7.43, "CCSD(T)": 7.39}, "agreement": "They agree on its sign, and span 0.31 eV (4% of ωB97M-V's).", "of_which_eV": {"spin–orbit": -0.06}}, "adiabatic_ionisation_energy": {"eV": {"ωB97M-V": 6.86, "PBE0-D3(BJ)": 7.12, "r²SCAN-D4": 7.19, "B2GP-PLYP-D3(BJ)": 7.26, "CCSD(T)": 7.19}, "agreement": "They agree on its sign, and span 0.40 eV (6% of ωB97M-V's).", "of_which_eV": {"zero-point": -0.01, "spin–orbit": -0.02}}, "the_ion's_relaxation_from_the_neutral's_structure_in_ωB97M-V_eV": -0.29, "the_orbital_that_is_emptied_in_ωB97M-V": {"percent_on": {"W 5d": 72, "O 2p": 12, "C 2p": 7, "H 1s": 6}, "without_that_electron_it_is_a": "doublet"}}, "attachment": {"vertical_electron_affinity": {"eV": {"ωB97M-V": 1.29, "PBE0-D3(BJ)": 1.42, "r²SCAN-D4": 1.47, "B2GP-PLYP-D3(BJ)": 1.39, "CCSD(T)": 1.44}, "agreement": "They agree on its sign, and span 0.18 eV (14% of ωB97M-V's).", "of_which_eV": {"spin–orbit": 0.04}}, "anion's_vertical_detachment_energy": {"eV": {"ωB97M-V": 1.41, "PBE0-D3(BJ)": 1.54, "r²SCAN-D4": 1.59, "B2GP-PLYP-D3(BJ)": 1.51}, "of_which_eV": {"spin–orbit": 0.03}}, "the_extra_electron's_orbital_in_the_relaxed_anion_in_ωB97M-V": {"percent_on": {"W 6s": 48, "W 5d": 11, "C 2s": 6, "C 2p": 4, "beyond the free atoms' filled and partly filled shells": 24}, "rms_radius_Å": 2.2, "without_that_electron_it_is_a": "singlet"}}, "breaking": {"a_threshold_is": "The least energy that an electron has to bring, for two parts at rest in their lowest forms. An ion can appear later than that, since no barrier or rate of breaking is calculated, and attachment happens only at the molecule's resonances, which aren't calculated either. A negative threshold means that the step gives out energy. To break a bond into neutrals or an ion pair, an electron usually has to excite the molecule first, which can take several eV more than the energy given. Only the breaks that are listed were calculated, and another, such as one within a ligand or the loss of H2 or HX, may need less.", "breaks": [{"parts": [{"species": "W(CO)(PH3)", "name": "carbonyl(phosphine)tungsten", "spins": {"W(CO)(PH3)": "triplet", "W(CO)(PH3)⁺": "sextet", "W(CO)(PH3)⁻": "doublet"}, "in_ωB97M-V_eV": {"adiabatic ionisation energy": 6.07}}, {"species": "CO", "name": "carbon monoxide", "spins": {"CO": "singlet", "CO⁺": "doublet"}, "in_ωB97M-V_eV": {"adiabatic ionisation energy": 14.21}, "notes": ["No form of CO⁻ was found that holds its electron and lies less than 1 eV above CO, in ωB97X-D3(BJ) and without zero-point energy."]}], "thresholds": [{"bond dissociation energy at 0 K": "W(CO)2(PH3) → W(CO)(PH3) + CO", "eV": {"ωB97M-V": 2.53, "PBE0-D3(BJ)": 2.93, "r²SCAN-D4": 3.01, "B2GP-PLYP-D3(BJ)": 3.07, "CCSD(T)": 2.73}, "agreement": "They agree on its sign, and span 0.54 eV (21% of ωB97M-V's).", "of_which_eV": {"zero-point": -0.12, "spin–orbit": -0.01}}, {"dissociative ionisation": "e⁻ + W(CO)2(PH3) → W(CO)(PH3)⁺ + CO + 2 e⁻", "eV": {"ωB97M-V": 8.6, "PBE0-D3(BJ)": 9.28, "r²SCAN-D4": 9.53, "B2GP-PLYP-D3(BJ)": 9.54, "CCSD(T)": 8.98}, "agreement": "They agree on its sign, and span 0.94 eV (11% of ωB97M-V's).", "of_which_eV": {"zero-point": -0.15, "spin–orbit": 0.12}}, {"dissociative ionisation": "e⁻ + W(CO)2(PH3) → W(CO)(PH3) + CO⁺ + 2 e⁻", "eV": {"ωB97M-V": 16.74, "PBE0-D3(BJ)": 16.91, "r²SCAN-D4": 16.84, "B2GP-PLYP-D3(BJ)": 17.09, "CCSD(T)": 16.72}, "agreement": "They agree on its sign, and span 0.37 eV (2% of ωB97M-V's).", "of_which_eV": {"zero-point": -0.11, "spin–orbit": -0.01}}, {"of_which_eV": {"zero-point": -0.14, "spin–orbit": -0.01}}, {"eV": {"ωB97M-V": 15.61, "PBE0-D3(BJ)": 15.74, "r²SCAN-D4": 15.62, "B2GP-PLYP-D3(BJ)": 15.82, "CCSD(T)": 15.35}, "agreement": "They agree on its sign, and span 0.47 eV (3% of ωB97M-V's).", "of_which_eV": {"zero-point": -0.13, "spin–orbit": -0.01}}]}, {"parts": [{"species": "W(CO)2", "name": "dicarbonyltungsten", "spins": {"W(CO)2": "triplet", "W(CO)2⁺": "quartet", "W(CO)2⁻": "doublet"}, "in_ωB97M-V_eV": {"adiabatic ionisation energy": 7.09}}, {"species": "PH3", "name": "phosphine", "spins": {"PH3": "singlet", "PH3⁺": "doublet"}, "in_ωB97M-V_eV": {"adiabatic ionisation energy": 9.85}, "notes": ["No form of PH3⁻ was found that holds its electron and lies less than 1 eV above PH3, in ωB97X-D3(BJ) and without zero-point energy."]}], "thresholds": [{"bond dissociation energy at 0 K": "W(CO)2(PH3) → W(CO)2 + PH3", "eV": {"ωB97M-V": 1.85, "PBE0-D3(BJ)": 2.08, "r²SCAN-D4": 2.03, "B2GP-PLYP-D3(BJ)": 2.31, "CCSD(T)": 2.08}, "agreement": "They agree on its sign, and span 0.46 eV (25% of ωB97M-V's).", "of_which_eV": {"zero-point": -0.13, "spin–orbit": 0.0}}, {"dissociative ionisation": "e⁻ + W(CO)2(PH3) → W(CO)2⁺ + PH3 + 2 e⁻", "eV": {"ωB97M-V": 8.94, "PBE0-D3(BJ)": 9.45, "r²SCAN-D4": 9.53, "B2GP-PLYP-D3(BJ)": 9.8, "CCSD(T)": 9.42}, "agreement": "They agree on its sign, and span 0.86 eV (10% of ωB97M-V's).", "of_which_eV": {"zero-point": -0.13, "spin–orbit": 0.03}}, {"dissociative ionisation": "e⁻ + W(CO)2(PH3) → W(CO)2 + PH3⁺ + 2 e⁻", "eV": {"ωB97M-V": 11.69, "PBE0-D3(BJ)": 11.8, "r²SCAN-D4": 11.7, "B2GP-PLYP-D3(BJ)": 12.0, "CCSD(T)": 11.89}, "agreement": "They agree on its sign, and span 0.31 eV (3% of ωB97M-V's).", "of_which_eV": {"zero-point": -0.14, "spin–orbit": 0.0}}, {"eV": {"ωB97M-V": 0.29, "PBE0-D3(BJ)": 0.48, "r²SCAN-D4": 0.38, "B2GP-PLYP-D3(BJ)": 0.68, "CCSD(T)": 0.29}, "of_which_eV": {"zero-point": -0.14, "spin–orbit": -0.03}}, {"eV": {"ωB97M-V": 10.14, "PBE0-D3(BJ)": 10.2, "r²SCAN-D4": 10.05, "B2GP-PLYP-D3(BJ)": 10.37, "CCSD(T)": 10.1}, "agreement": "They agree on its sign, and span 0.32 eV (3% of ωB97M-V's).", "of_which_eV": {"zero-point": -0.15, "spin–orbit": -0.03}}]}], "notes": ["In ωB97M-V the lowest dissociative ionisation here is e⁻ + W(CO)2(PH3) → W(CO)(PH3)⁺ + CO + 2 e⁻, at 8.60 eV. It's the lowest in the other methods too.", "In ωB97M-V the lowest dissociative attachment here is e⁻ + W(CO)2(PH3) → W(CO)2⁻ + PH3, at 0.29 eV. It's the lowest in the other methods too."]}, "structures": [{"species": "W(CO)2(PH3)", "spin": "singlet", "spins_relaxed": ["singlet", "triplet", "quintet"], "starts_relaxed": {"by the learned potential": 42, "by DFT": 8}, "in_ωB97X-D3(BJ)": {"parts": [{"part": "W", "count": 1, "Hirshfeld_charge_e": 0.31}, {"part": "CO", "count": 2, "distances_Å": {"W–C": 1.896}, "Hirshfeld_charge_e": -0.22}, {"part": "PH3", "count": 1, "distances_Å": {"W–P": 2.292}, "Hirshfeld_charge_e": 0.14}], "angles_degrees": {"C–W–C": [86], "C–W–P": [86]}, "zero_point_energy_eV": 1.233, "atoms_Å": "W 0.000 0.000 0.000; C 1.433 0.855 0.899; O 2.279 1.401 1.484; C -0.805 1.714 -0.093; O -1.292 2.772 -0.099; P -0.976 -0.153 2.068; H -2.362 -0.417 2.220; H -0.922 0.982 2.905; H -0.540 -1.101 3.030"}}, {"species": "W(CO)2(PH3)⁺", "spin": "doublet", "⟨S²⟩_in_ωB97M-V": 0.76, "spins_relaxed": ["doublet", "quartet"], "electronic_energies_of_other_low_spins_over_this_one_eV": {"quartet": {"ωB97M-V": 0.07, "PBE0-D3(BJ)": 0.18, "r²SCAN-D4": 0.25, "B2GP-PLYP-D3(BJ)": 0.32}}, "starts_relaxed": {"by the learned potential": 40, "by DFT": 5}, "in_ωB97X-D3(BJ)": {"parts": [{"part": "W", "count": 1, "Hirshfeld_charge_e": 0.58, "Hirshfeld_spin": 0.76}, {"part": "CO", "count": 2, "distances_Å": {"W–C": 1.944}, "Hirshfeld_charge_e": 0.0, "Hirshfeld_spin": 0.08}, {"part": "PH3", "count": 1, "distances_Å": {"W–P": 2.383}, "Hirshfeld_charge_e": 0.42, "Hirshfeld_spin": 0.08}], "angles_degrees": {"C–W–C": [80], "C–W–P": [87, 91]}, "zero_point_energy_eV": 1.223, "atoms_Å": "W 0.000 0.000 0.000; C 1.569 0.860 0.759; O 2.461 1.399 1.224; C -0.573 1.852 -0.028; O -0.888 2.949 0.006; P -1.017 -0.130 2.151; H -2.303 -0.692 2.252; H -1.179 1.063 2.872; H -0.305 -0.921 3.071"}}, {"species": "W(CO)2(PH3)⁻", "spin": "doublet", "⟨S²⟩_in_ωB97M-V": 0.76, "spins_relaxed": ["doublet", "quartet"], "starts_relaxed": {"by the learned potential": 36, "by DFT": 6}, "in_ωB97X-D3(BJ)": {"parts": [{"part": "W", "count": 1, "Hirshfeld_charge_e": -0.25, "Hirshfeld_spin": 0.94}, {"part": "CO", "count": 2, "distances_Å": {"W–C": 1.897}, "Hirshfeld_charge_e": -0.36, "Hirshfeld_spin": 0.01}, {"part": "PH3", "count": 1, "distances_Å": {"W–P": 2.288}, "Hirshfeld_charge_e": -0.03, "Hirshfeld_spin": 0.04}], "angles_degrees": {"C–W–C": [84], "C–W–P": [83]}, "zero_point_energy_eV": 1.211, "atoms_Å": "W 0.000 0.000 0.000; C 1.455 0.901 0.818; O 2.343 1.472 1.346; C -0.748 1.738 -0.137; O -1.207 2.823 -0.200; P -0.873 0.095 2.112; H -2.263 -0.095 2.388; H -0.758 1.281 2.886; H -0.452 -0.777 3.165"}}], "notes_on_the_results": {"doubts": ["ωB97M-V is 0.48 eV from CCSD(T) for e⁻ + W(CO)2(PH3) → W(CO)2⁺ + PH3 + 2 e⁻ (and over 0.35 eV for 1 more threshold), so the main value is unsure.", "CCSD(T) is unsure, since its triples move it by 0.94 eV for e⁻ + W(CO)2(PH3) → W(CO)(PH3)⁺ + CO + 2 e⁻ (and over 0.6 eV for 1 more threshold).", "The quartet of W(CO)2(PH3)⁺ lies too close to its doublet to be sure of its spin.", "In ωB97M-V, W(CO)(PH3)⁻ is a mixture of spins (⟨S²⟩ is 1.31, against 0.75 for a pure doublet), and no energy is corrected for that.", "The sextet of W(CO)2⁺ lies too close to its quartet to be sure of its spin.", "In ωB97M-V, W(CO)2⁻ is a mixture of spins (⟨S²⟩ is 1.28, against 0.75 for a pure doublet), and no energy is corrected for that."]}, "run_times": ["search over shapes, conformers and spins, with the learned potential OrbMol-v2, 2 runs (7 to 9 atoms): 32 s each on 4 vCPUs (AMD EPYC, Intel Xeon).", "ωB97X-D3(BJ) relaxations of a neutral species, with its vibrations, and its single points in four functionals and with spin–orbit coupling, and its ions at that structure, its Hartree–Fock orbitals and its dipole in small fields, in PySCF (9 atoms): 1,409 s on 8 vCPUs (AMD EPYC).", "CCSD(T) in a quadruple-zeta basis, in PySCF, 12 runs (5 to 9 atoms): 447 to 2,843 s each on 16 vCPUs (AMD EPYC, Intel Xeon).", "search over the ions' shapes, conformers and spins, with the learned potential OrbMol-v2, 4 runs (4 to 9 atoms): 14 to 56 s each on 4 vCPUs (AMD EPYC).", "ωB97X-D3(BJ) relaxations of a cation, with its vibrations, and its single points in four functionals and with spin–orbit coupling, in PySCF (9 atoms): 1,323 s on 8 vCPUs (AMD EPYC).", "ωB97X-D3(BJ) relaxations of an anion, with its vibrations, and its single points in four functionals and with spin–orbit coupling, in PySCF (9 atoms): 1,528 s on 8 vCPUs (AMD EPYC).", "ωB97X-D3(BJ) relaxations of a neutral species, with its vibrations, and its single points in four functionals and with spin–orbit coupling, and its ions at that structure, its Hartree–Fock orbitals and its dipole in small fields, in PySCF, 4 runs (2 to 7 atoms): 21 to 2,925 s each on 4 vCPUs (AMD EPYC).", "CCSD(T) in a quadruple-zeta basis, in PySCF, 6 runs (7 atoms): 664 to 1,269 s each on 8 vCPUs (AMD EPYC).", "ωB97X-D3(BJ) relaxations of a cation, with its vibrations, and its single points in four functionals and with spin–orbit coupling, in PySCF, 4 runs (2 to 7 atoms): 25 to 1,590 s each on 4 vCPUs (AMD EPYC).", "ωB97X-D3(BJ) relaxations of an anion, with its vibrations, and its single points in four functionals and with spin–orbit coupling, in PySCF, 2 runs (5 to 7 atoms): 1,615 to 1,804 s each on 4 vCPUs (AMD EPYC).", "CCSD(T) in a quadruple-zeta basis, in PySCF, 4 runs (2 to 4 atoms): 7 to 11 s each on 4 vCPUs (AMD EPYC).", "ωB97X-D3(BJ) relaxations of an anion, in PySCF, 2 runs (2 to 4 atoms): 14 to 18 s each on 4 vCPUs (AMD EPYC)."]}